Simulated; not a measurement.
{"material": "amorphous SiO₂/largely crystalline HfO₂ with an oxide layer of 50% U and 50% Zr", "family": "dipole layers between amorphous silica and largely crystalline hafnia", "design": {"dopant": "U", "codopant": "Zr", "share": 50}, "added_cations_1e14_per_cm2": {"U": 3.63, "Zr": 3.63}, "method": "Learned potentials made this structure. NEP89 quenched the two films, and PET-MAD relaxed them, and then, with every mass set to 25 u, melted the middle of the stack at 5000 K, held it at 3200 K for 4.5 ps, cooled it to 1400 K in 9 ps and then to 100 K, and relaxed it. r²SCAN at 500 eV (PAW, Γ point, dipole correction) then relaxed it for up to 12 steps, towards 0.12 eV/Å. Atoms tagged 0 stayed where the potentials put them, and those tagged 2 moved as one body. The undoped stacks' and crystalline oxides' values were calculated beforehand in the DFT code, with the same PAW files. A threshold shift is the vacuum step of a blank, which is the same stack with a layer of HfO₂, less this stack's.", "check_against_measurements": "This method missed its check: for six elements, differences between mean shifts were 0.32 V off, where 0.25 was allowed and predicting no change gives 0.44. That supports a large change's direction, and not its size. The other quantities are unchecked. No measured shift was compared for U. No measured shift was compared for Zr.", "limits": "There is no silicon channel, gate metal or fixed charge, and the layer was put at the interface by hand. The potentials have no explicit long-range electrostatics. PET-MAD's energies favour large dipoles more than r²SCAN's do, so it probably exaggerates differences between layers. The slab's free faces can set its gap. The melt's height is fixed by an assumed volume for each oxide, which the added thickness mostly repeats.", "note": "This is one small glass. Its step scatters from glass to glass by 0.6 to 1.2 V, depending on the layer, so only the mean of many is a prediction. A state's shares are as the DFT code divides it among the atoms, and another division would give other shares.", "zero_of_the_shifts": "The blank only adds HfO₂ to HfO₂, which should shift nothing, yet its vacuum step lies 0.26 ± 0.05 V from that of the stack with no layer, for an unknown cause. So the zero of these shifts is unsure by about that much, and those from the blank were mostly more negative than the measured ones. This layer's mean shift is negative from the blank and positive from the stack with no layer, so the calculation doesn't show which way it moves a threshold.", "threshold_shift_of_all_cells_V": {"mean": -0.184, "standard_error": 0.067, "cells": 123, "mean_from_the_stack_with_no_layer": 0.084}, "r2SCAN": {"vacuum_step_hafnia_less_silica_eV": -1.06, "slab_gap_eV": 1.213, "highest_filled_state_shares": {"O": 0.95, "Si": 0.0, "Hf": 0.04, "U": 0.0, "Zr": 0.01}, "lowest_empty_state_shares": {"O": 0.08, "Si": 0.0, "Hf": 0.0, "U": 0.92, "Zr": 0.0}, "threshold_shift_V": -0.305, "largest_force_left_eV_per_angstrom": 0.661, "dopants": {"U": {"effective_coordination_number": 4.76, "oxygen_bond_angstrom": 2.033, "share_of_its_oxygens_on_Si": 0.47, "share_of_its_oxygens_on_Hf": 0.18}, "Zr": {"effective_coordination_number": 5.06, "oxygen_bond_angstrom": 2.07, "share_of_its_oxygens_on_Si": 0.43, "share_of_its_oxygens_on_Hf": 0.52}}, "Si_O_Si_bridges": 37, "oxygens_on_one_Si": 22, "O_O_bonds": 0}, "structure_from_the_learned_potentials": {"cell_angstrom": [10.5, 10.5, 30.0], "elements": "O O O O O Si Si O Si Si Si Si O O O O O O Si O O O Si O Si Si O Si Si O O O O O O Si O O O O Si O O O O Si Si Si O O O Si Si Si O O O O O O O Si O O O Si O O Si Si O O Hf O O O Hf Hf O O O O Hf O O Hf O O Hf O Hf O O O Hf O O O O O Hf Hf O O O O O O O Hf O O O O O O O Hf Hf Hf Hf O O O O O Hf O O Hf Hf O O Hf Hf O O Hf Hf O Hf Hf O O O O U O Zr O O O O U O O Zr O U O Zr O O O O O U O O Zr O O", "tags": "0001110111010010110000111011001110100011000101001010110000100111100011111221121121211121112222111222211222222112111211222111222222121121121112211111111111111111111111111111", "positions_angstrom": [[0.65, 7.372, 8.726], [7.923, 1.244, 8.954], [8.606, 9.774, 5.941], [9.447, 4.422, 11.823], [6.269, 8.411, 10.483], [9.242, 8.457, 12.202], [7.054, 9.508, 6.384], [9.275, 3.096, 14.38], [8.322, 2.797, 9.299], [6.549, 6.875, 10.005], [3.577, 5.791, 7.316], [3.375, 2.644, 14.856], [9.646, 9.429, 8.249], [1.666, 3.479, 5.389], [9.168, 8.068, 10.586], [0.365, 2.667, 7.487], [0.849, 9.172, 10.474], [5.784, 10.143, 12.476], [6.63, 6.561, 7.119], [2.725, 1.775, 7.011], [2.504, 6.864, 6.717], [7.392, 6.573, 8.564], [2.792, 3.382, 11.831], [9.849, 2.842, 9.82], [3.901, 5.547, 15.15], [6.426, 0.661, 8.692], [5.639, 0.463, 10.048], [7.84, 4.602, 11.649], [10.016, 9.482, 6.681], [9.395, 3.806, 5.616], [7.384, 6.027, 11.083], [0.182, 7.829, 12.872], [1.64, 8.493, 15.085], [0.58, 0.2, 6.498], [1.397, 3.94, 11.22], [1.262, 1.297, 7.5], [8.175, 3.65, 7.93], [7.003, 2.709, 5.69], [4.901, 3.438, 18.728], [5.061, 6.257, 9.963], [0.353, 3.848, 6.341], [1.536, 0.612, 8.929], [5.041, 6.431, 7.408], [3.114, 1.92, 11.161], [3.737, 4.37, 6.57], [3.324, 8.015, 20.162], [5.783, 1.675, 5.999], [3.136, 2.977, 6.005], [4.34, 1.37, 14.721], [4.432, 2.27, 5.272], [4.243, 3.966, 15.26], [7.929, 3.869, 6.343], [3.571, 5.725, 10.246], [10.435, 3.263, 11.274], [6.676, 9.743, 7.957], [6.801, 7.912, 6.214], [5.627, 1.62, 7.634], [6.175, 0.134, 5.558], [1.934, 8.485, 19.439], [0.434, 5.36, 6.957], [0.163, 8.031, 6.264], [10.257, 8.501, 9.458], [7.427, 3.452, 10.528], [5.987, 9.185, 15.198], [8.155, 0.162, 15.082], [0.928, 6.899, 7.17], [2.892, 5.455, 8.748], [7.207, 5.324, 6.232], [5.336, 9.67, 10.996], [7.706, 3.501, 14.376], [2.057, 10.026, 12.709], [0.286, 7.305, 17.33], [8.118, 0.132, 17.124], [1.517, 0.103, 22.715], [10.261, 8.208, 24.725], [6.953, 9.115, 20.493], [6.748, 7.557, 19.11], [3.264, 1.52, 23.198], [6.153, 5.638, 18.69], [10.336, 1.258, 20.975], [6.766, 0.15, 24.67], [7.327, 8.992, 17.846], [10.262, 6.768, 23.201], [5.271, 6.357, 15.208], [0.458, 0.548, 14.791], [8.346, 5.085, 20.568], [5.013, 7.883, 22.911], [1.396, 5.939, 19.009], [10.002, 2.498, 19.221], [6.801, 1.642, 17.158], [5.014, 9.356, 24.3], [8.524, 5.354, 22.716], [3.263, 0.15, 24.671], [8.51, 7.88, 22.914], [0.959, 0.93, 16.676], [2.992, 1.342, 21.074], [2.722, 3.081, 13.413], [6.76, 8.209, 24.728], [5.013, 2.634, 22.908], [6.765, 5.399, 24.67], [5.014, 4.106, 24.298], [1.467, 4.836, 20.633], [10.168, 9.238, 20.372], [10.266, 5.399, 24.675], [3.264, 5.401, 24.673], [3.264, 8.21, 24.726], [8.524, 0.103, 22.716], [1.516, 5.353, 22.716], [10.266, 0.148, 24.673], [0.033, 7.505, 19.354], [10.037, 2.056, 17.195], [8.514, 2.632, 22.913], [3.262, 6.589, 20.949], [8.282, 3.63, 18.951], [6.738, 3.95, 21.0], [1.513, 7.881, 22.914], [4.154, 8.074, 13.206], [1.521, 10.346, 20.554], [3.262, 6.771, 23.2], [6.761, 6.77, 23.201], [1.514, 9.356, 24.3], [6.708, 6.521, 21.047], [8.722, 0.856, 18.983], [7.101, 2.101, 13.744], [5.018, 0.107, 22.715], [10.265, 2.959, 24.722], [8.514, 9.354, 24.3], [6.762, 2.96, 24.724], [1.516, 2.631, 22.911], [1.516, 4.105, 24.3], [8.46, 10.427, 20.684], [3.266, 2.959, 24.725], [6.762, 1.07, 21.12], [3.301, 2.311, 19.336], [6.763, 1.522, 23.2], [10.445, 6.471, 21.092], [4.573, 0.745, 19.101], [8.517, 4.105, 24.3], [5.216, 10.262, 20.607], [8.637, 6.716, 19.234], [6.687, 3.522, 17.685], [10.265, 1.518, 23.198], [5.015, 5.356, 22.714], [2.902, 5.941, 13.931], [1.66, 0.797, 18.743], [8.02, 7.812, 13.047], [1.048, 5.22, 16.907], [3.321, 3.949, 20.695], [6.045, 0.461, 14.243], [8.465, 7.558, 15.715], [3.354, 9.312, 21.168], [2.916, 5.778, 16.513], [0.392, 6.106, 15.161], [1.965, 0.272, 10.939], [7.155, 4.044, 15.8], [3.73, 9.472, 10.792], [5.192, 4.918, 20.453], [2.64, 6.749, 11.098], [10.302, 8.134, 15.45], [1.443, 3.363, 18.98], [9.461, 1.151, 13.736], [0.141, 1.849, 12.049], [2.266, 2.418, 16.04], [9.887, 4.719, 17.295], [4.742, 8.212, 19.402], [10.109, 3.968, 20.712], [2.375, 7.772, 12.926], [10.112, 9.803, 16.928], [7.279, 4.581, 13.184], [6.716, 7.573, 14.573], [3.851, 4.423, 11.208], [9.25, 10.039, 12.452]]}, "structure_after_r2SCAN": {"cell_angstrom": [10.5, 10.5, 30.0], "elements": "O O O O O Si Si O Si Si Si Si O O O O O O Si O O O Si O Si Si O Si Si O O O O O O Si O O O O Si O O O O Si Si Si O O O Si Si Si O O O O O O O Si O O O Si O O Si Si O O Hf O O O Hf Hf O O O O Hf O O Hf O O Hf O Hf O O O Hf O O O O O Hf Hf O O O O O O O Hf O O O O O O O Hf Hf Hf Hf O O O O O Hf O O Hf Hf O O Hf Hf O O Hf Hf O Hf Hf O O O O U O Zr O O O O U O O Zr O U O Zr O O O O O U O O Zr O O", "tags": "0001110111010010110000111011001110100011000101001010110000100111100011111221121121211121112222111222211222222112111211222111222222121121121112211111111111111111111111111111", "positions_angstrom": [[0.65, 7.372, 8.726], [7.923, 1.244, 8.954], [8.606, 9.774, 5.941], [9.42, 4.304, 11.84], [6.264, 8.342, 10.459], [9.161, 8.309, 12.05], [7.054, 9.508, 6.384], [8.83, 2.705, 14.031], [8.314, 2.785, 9.273], [6.56, 6.814, 9.991], [3.577, 5.791, 7.316], [3.086, 2.305, 14.78], [9.646, 9.429, 8.249], [1.666, 3.479, 5.389], [9.116, 7.893, 10.453], [0.365, 2.667, 7.487], [0.794, 9.121, 10.471], [5.647, 9.862, 12.531], [6.63, 6.561, 7.119], [2.725, 1.775, 7.011], [2.504, 6.864, 6.717], [7.392, 6.573, 8.564], [2.756, 3.26, 11.769], [9.836, 2.848, 9.773], [3.758, 5.148, 15.137], [6.426, 0.661, 8.692], [5.752, 0.443, 10.114], [7.823, 4.535, 11.606], [10.016, 9.482, 6.681], [9.395, 3.806, 5.616], [7.428, 5.992, 11.067], [0.045, 7.648, 12.745], [1.454, 7.838, 14.85], [0.58, 0.2, 6.498], [1.382, 3.878, 11.176], [1.262, 1.297, 7.5], [8.175, 3.65, 7.93], [7.003, 2.709, 5.69], [4.407, 2.623, 18.258], [5.093, 6.143, 9.991], [0.353, 3.848, 6.341], [1.536, 0.612, 8.929], [5.041, 6.431, 7.408], [3.114, 1.801, 11.091], [3.737, 4.37, 6.57], [2.855, 7.132, 19.616], [5.783, 1.675, 5.999], [3.136, 2.977, 6.005], [3.892, 0.932, 14.706], [4.432, 2.27, 5.272], [4.084, 3.546, 15.243], [7.929, 3.869, 6.343], [3.593, 5.636, 10.244], [10.429, 3.18, 11.23], [6.676, 9.743, 7.957], [6.801, 7.912, 6.214], [5.627, 1.62, 7.634], [6.175, 0.134, 5.558], [1.435, 7.586, 18.937], [0.434, 5.36, 6.957], [0.163, 8.031, 6.264], [10.217, 8.464, 9.423], [7.393, 3.417, 10.482], [6.083, 8.938, 15.33], [7.943, -0.005, 14.604], [0.928, 6.899, 7.17], [2.892, 5.455, 8.748], [7.207, 5.324, 6.232], [5.352, 9.612, 10.965], [7.31, 3.241, 14.14], [2.207, 9.687, 12.622], [-0.176, 6.455, 16.842], [7.699, -0.574, 16.609], [1.039, -0.785, 22.192], [9.783, 7.32, 24.202], [6.38, 8.198, 20.151], [6.307, 6.736, 18.666], [2.786, 0.631, 22.676], [5.677, 4.791, 18.193], [9.873, 0.37, 20.436], [6.288, -0.739, 24.147], [7.236, 8.284, 17.722], [9.784, 5.88, 22.679], [5.076, 6.033, 15.276], [0.474, 0.212, 14.334], [7.853, 4.206, 20.088], [4.535, 6.994, 22.389], [0.885, 5.046, 18.513], [9.509, 1.659, 18.78], [6.329, 0.983, 16.409], [4.536, 8.468, 23.777], [8.047, 4.466, 22.193], [2.786, -0.738, 24.149], [8.032, 6.992, 22.391], [0.656, 0.198, 16.263], [2.581, 0.413, 20.561], [2.581, 2.877, 13.329], [6.282, 7.32, 24.205], [4.535, 1.746, 22.385], [6.287, 4.51, 24.148], [4.536, 3.217, 23.776], [0.992, 3.931, 20.163], [9.675, 8.385, 19.833], [9.788, 4.511, 24.152], [2.786, 4.512, 24.15], [2.786, 7.322, 24.203], [8.047, -0.786, 22.193], [1.038, 4.464, 22.193], [9.788, -0.74, 24.15], [-0.5, 6.644, 18.892], [9.622, 1.143, 16.752], [8.036, 1.743, 22.39], [2.807, 5.696, 20.393], [7.855, 2.848, 18.425], [6.248, 3.064, 20.459], [1.035, 6.993, 22.392], [4.247, 7.742, 13.331], [1.051, 9.449, 20.058], [2.784, 5.882, 22.678], [6.283, 5.881, 22.679], [1.036, 8.467, 23.778], [6.232, 5.636, 20.526], [8.148, 0.128, 18.491], [6.343, 2.067, 13.539], [4.54, -0.782, 22.192], [9.788, 2.07, 24.2], [8.036, 8.466, 23.778], [6.284, 2.072, 24.202], [1.038, 1.743, 22.388], [1.038, 3.216, 23.777], [7.901, 9.51, 20.113], [2.788, 2.071, 24.202], [6.272, 0.193, 20.58], [2.862, 1.443, 18.852], [6.285, 0.633, 22.677], [9.986, 5.596, 20.583], [4.137, -0.104, 18.551], [8.039, 3.216, 23.777], [4.691, 9.413, 20.105], [8.158, 5.799, 18.745], [6.214, 2.862, 17.255], [9.787, 0.63, 22.676], [4.537, 4.467, 22.191], [2.879, 5.605, 13.837], [1.301, -0.107, 18.239], [8.033, 7.707, 13.056], [0.794, 4.408, 16.48], [2.843, 3.052, 20.244], [5.799, 0.344, 14.305], [7.956, 6.782, 15.379], [2.868, 8.398, 20.655], [2.587, 5.254, 16.351], [0.052, 5.434, 14.646], [1.987, 0.134, 10.91], [6.872, 3.707, 15.613], [3.759, 9.484, 10.577], [4.685, 4.051, 19.97], [2.702, 6.679, 11.141], [9.86, 7.27, 14.996], [0.968, 2.464, 18.558], [9.389, 0.843, 13.454], [0.201, 1.714, 11.897], [1.838, 2.186, 15.874], [9.663, 3.786, 16.717], [4.263, 7.351, 18.839], [9.624, 3.092, 20.265], [2.354, 7.501, 13.028], [9.725, 9.038, 16.165], [7.115, 4.507, 13.072], [6.29, 7.347, 14.261], [3.832, 4.304, 11.176], [9.11, 9.901, 12.068]]}, "run_times": ["melt and quench of 2 cells with the learned potential PET-MAD, 64 runs (172 atoms): 4,223 to 6,069 s each on 4 vCPUs (AMD EPYC).", "r²SCAN relaxation, 127 runs (172 atoms): 439 to 5,403 s each on 16 vCPUs (AMD EPYC, Intel Xeon).", "HSE06 single point, 4 runs (172 atoms): 706 to 1,193 s each on 16 vCPUs (AMD EPYC, Intel Xeon)."]}